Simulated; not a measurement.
{"formula": "C13H16O4", "space_group": "P-1", "property": "spin–orbit splittings at the band edges", "method": {"name": "r²SCAN with spin–orbit coupling", "program": "dft", "known_error": "In our tests on 11 semiconductors with no atom heavier than tellurium, r²SCAN's split-off energies were typically 5% under the measured ones (in Carrier and Wei, arXiv:cond-mat/0403409), while its gaps are usually too narrow, and its spin splittings have had only one test against measurement (Sakano et al., arXiv:1205.3005)."}, "notes": ["The bands, and so the gap, were made self-consistent with spin–orbit coupling, with no atom moved.", "The crystal has an inversion, which with time reversal keeps every level twofold, so no band's spins are split.", "Coordinates of k are in the reciprocal axes of the conventional cell.", "The remaining notes are on the crystal's structure and ground state.", "In a crystal of molecules, the gap in r²SCAN+rVV10 was typically 35 to 45% narrower than by G₀W₀ in our tests."], "structure": {"cell": {"a": 7.465, "b": 8.074, "c": 10.933, "alpha": 104.93, "beta": 97.76, "gamma": 113.43}, "sites": [["C", "2i", 0.0395, 0.2475, 0.2606], ["C", "2i", 0.0339, 0.2959, 0.9382], ["C", "2i", 0.0181, 0.3411, 0.6792], ["C", "2i", 0.0334, 0.7933, 0.8752], ["C", "2i", 0.0745, 0.8692, 0.678], ["C", "2i", 0.2087, 0.4378, 0.9093], ["C", "2i", 0.2032, 0.4618, 0.7928], ["C", "2i", 0.2216, 0.9479, 0.9455], ["C", "2i", 0.2642, 0.0243, 0.7486], ["C", "2i", 0.3368, 0.0619, 0.8821], ["C", "2i", 0.382, 0.6027, 0.7658], ["C", "2i", 0.392, 0.1455, 0.6841], ["C", "2i", 0.4289, 0.1866, 0.4806], ["H", "2i", -0.0013, 0.1473, 0.8825], ["H", "2i", -0.0105, 0.5852, 0.3909], ["H", "2i", 0.0158, 0.837, 0.5743], ["H", "2i", 0.0218, 0.2076, 0.6267], ["H", "2i", 0.1222, 0.6996, 0.2905], ["H", "2i", 0.1042, 0.6863, 0.0838], ["H", "2i", 0.2743, 0.4827, 0.2815], ["H", "2i", 0.2795, 0.9784, 0.0492], ["H", "2i", 0.346, 0.5186, 0.9898], ["H", "2i", 0.3535, 0.7209, 0.7525], ["H", "2i", 0.3501, 0.1004, 0.3779], ["H", "2i", 0.408, 0.5348, 0.6742], ["H", "2i", 0.4186, 0.8008, 0.4953], ["H", "2i", 0.4842, 0.1804, 0.9358], ["H", "2i", 0.4367, 0.3289, 0.5006], ["H", "2i", 0.5205, 0.6615, 0.8443], ["O", "2i", 0.0929, 0.3276, 0.0758], ["O", "2i", 0.2192, 0.3986, 0.3314], ["O", "2i", 0.3083, 0.0864, 0.5544], ["O", "2i", 0.4419, 0.7172, 0.2599]], "relaxed_in": "r²SCAN+rVV10", "starting_structure": "a measured one from the Crystallography Open Database"}, "values": {"r²SCAN_gap_without_the_coupling_eV": 2.92, "r²SCAN_gap_with_the_coupling_eV": 2.92, "valence_top_at": "zone-boundary point k = (0, 0.5, −0.5)", "conduction_bottom_at": "near k = (−0.12, 0.21, 0.04)", "valence_spin_splitting_meV": 0, "valence_spin_splitting_coefficient_α_eV_Å": 0, "conduction_spin_splitting_meV": 0, "conduction_spin_splitting_coefficient_α_eV_Å": 0}, "ground_state": {"method": "r²SCAN+rVV10", "program": "dft", "energy_above_hull_meV_per_atom": 186, "magnetic_order": "none"}, "notes_on_the_results": {"notes": ["Without the coupling, neither edge is a threefold level that lies clear of the other bands, so no split-off energy is given.", "The remaining notes are on the crystal's structure and ground state.", "Its volume ends 10% smaller than in the measured structure from which it began. The calculation leaves out thermal and zero-point expansion."]}, "run_times": {"this_property": ["r²SCAN single point, 2 runs (66 atoms): 8 s (18 k-points) and 19 s (75 k-points) on 16 vCPUs (AMD EPYC).", "r²SCAN single point with band energies, 3 runs (66 atoms, 18 k-points): from 8 s (bands at 8 k-points) to 32 s (bands at 93 k-points) on 16 vCPUs (AMD EPYC), summing to 61 s.", "r²SCAN+SOC single point with band energies (66 atoms, 18 k-points, with a search for the band edges over many further k-points): 30 s on 16 vCPUs (AMD EPYC).", "Together these used 31 vCPU-minutes."]}}